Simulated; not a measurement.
{"formula": "BaYSn3", "space_group": "Cmcm", "property": "orbital make-up of the electronic states", "method": {"name": "r²SCAN, with Löwdin's projections of the states", "program": "our DFT code", "known_error": "In our tests on 61 crystals, our DFT code and VASP agreed within 0.05 eV on a centre and 1 point on a share nine times in ten, but another choice of orbitals often changes a share by 10 to 60% of itself, and typically moves a centre by 0.1 eV, or by 0.3 for an early metal's d and 0.7 for a metal's p."}, "notes": ["Our DFT code projects the states on free atoms' orbitals, made orthogonal by Löwdin's method, and our own script averages over energy, so counts and shares are approximate.", "A shell's centre is the mean energy of the middle 80% of its filled states, over all its element's atoms, and its marks are the means around their 10% and 90% points. Its count includes its share of the bonds, so a formally empty shell has one too.", "Energies are from the Fermi level, and states are counted down to −17 eV. A shell may have gaps between its marks, so its centre is a mean and needn't be a level. Weight in a distant band can pull a mark far out, and the centre too.", "Densities of states are of both spins, and are converged to about 5%, except beside narrow peaks and in dips. Those at the Fermi level are averaged over about 0.1 eV, so beside a steep edge they take in its tail.", "The rest of the states lies in shells that aren't named, such as most elements' outer s, or in no orbital, as between the atoms. Most metals' empty p shells aren't projected on, so their neighbours' counts and shares take in part of that weight.", "The empty d shell of Ba is projected on for the shares, and not for the counts.", "The d shells of Ba and Y are wide enough to take in part of the neighbours' states, so their weight in the filled states and at the Fermi level can be too high.", "These states are calculated without spin–orbit coupling, which would split Ba 5p and Sn 5p."], "structure": {"cell": {"a": 4.795, "b": 30.399, "c": 4.487}, "sites": [["Ba", "4c", 0, 0.0787, 0.25], ["Y", "4c", 0, 0.7972, 0.25], ["Sn", "4c", 0, 0.3674, 0.25], ["Sn", "4c", 0, 0.4723, 0.25], ["Sn", "4c", 0, 0.6957, 0.25]], "relaxed_in": "r²SCAN", "starting_structure": "a calculated one from the Alexandria database"}, "values": {"filled_shells": {"Ba 5p": {"electrons_per_atom": 6.0, "centre_eV": -14.12, "lower_mark_eV": -14.3, "upper_mark_eV": -13.8}, "Y 4d": {"electrons_per_atom": 2.0, "centre_eV": -2.08, "lower_mark_eV": -6.6, "upper_mark_eV": -0.4}, "Sn 5s": {"electrons_per_atom": 1.5, "centre_eV": -7.5, "lower_mark_eV": -9.4, "upper_mark_eV": -3.4}, "Sn 5p": {"electrons_per_atom": 3.1, "centre_eV": -2.49, "lower_mark_eV": -6.4, "upper_mark_eV": -0.8}}, "states_at_the_fermi_level_per_eV_per_atom": 0.46, "mean_states_per_eV_per_atom_in_ranges_from_the_fermi_level": {"−1.5 to 0 eV": 0.48, "−0.3 to 0 eV": 0.37, "0 to 0.3 eV": 0.59, "0 to 1.5 eV": 0.57}, "shares_at_the_fermi_level_percent": {"Sn 5p": 41, "Y 4d": 27, "Ba 5d": 23, "Sn 5s": 4, "the rest": 5}, "states_at_the_fermi_level_per_eV_per_atom_of_its_element": {"Ba 5d": 0.54, "Y 4d": 0.62, "Sn 5s": 0.031, "Sn 5p": 0.31}}, "ground_state": {"method": "r²SCAN", "program": "our DFT code", "energy_above_hull_meV_per_atom": 86, "magnetic_order": "none"}, "notes_on_the_results": {"notes": ["Within 1.5 eV of the Fermi level the density of states, per eV and atom and averaged over about 0.1 eV, is highest (0.73) at −1.30 eV. Within 1.5 eV of the Fermi level it is lowest (0.27) at −0.40 eV."]}, "run_times": {"this_property": ["Our DFT code, r²SCAN single point with density of states, 2 runs (10 atoms, 8×8×8 k-mesh, 2,940-point k-mesh for the density of states): 2.1 to 2.3 min each on 16 vCPUs (Intel Xeon).", "Of these, the runs added for the analysis of the shells (methods run: r²SCAN) used 34 vCPU-minutes.", "Of these, the runs added for the analysis of the Fermi level (methods run: r²SCAN) used 37 vCPU-minutes.", "A calculation may also rest on runs that weren't added for it."]}}